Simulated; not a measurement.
{"property": "core-level binding energies and their shifts (XPS)", "surface": "bare GaAs(110)", "species": "What this step leaves on the surface.", "step": "Dissociative adsorption, on bare GaAs(110): Hf(NMe₂)₄ dissociates at its bond to NMe₂", "equation": "Hf(NMe₂)₄ → Hf(NMe₂)₃* + NMe₂*", "notation": "A star marks what is bound to the surface. NMe₂ is dimethylamido.", "molecules": ["Hf(NMe₂)₄, tetrakis(dimethylamido)hafnium (TDMAH)"], "structure_from": "r²SCAN+rVV10 in our DFT code relaxed it, after a search with a learned potential. In that functional the step's energy is -1.67 eV, where a negative one is downhill. That doesn't show that the step occurs, and the product may have lower forms.", "series": ["Core levels after a step on several surfaces: Hf(NMe₂)₄ dissociates at its bond to NMe₂, changing the surface", "Core levels after a step on bare GaAs(110): M(NMe₂)₄ dissociates at its bond to NMe₂, changing the central atom M", "Core levels after a step on bare GaAs(110): HfL₄ dissociates at its bond to L, changing the ligand L"], "slab": "The slab was cut from the bulk crystal, with 5 atomic layers and a bare, relaxed back. The lowest 2 are held. Here its cell has 30 Ga, 30 As, Hf, 8 C, 4 N and 24 H in all, on 1.35 nm², which makes 0.74 of the added species per nm².", "definition": "A binding energy is the energy that takes one electron out of that atom's core shell, with the other electrons relaxed and the nuclei held, as in the main line of an X-ray photoelectron spectrum (XPS). It counts from the clean face's vacuum level, with the substrate's own lines held where they are on the clean face, as spectra are aligned in practice. A measured spectrum counts from the sample's Fermi level, and so lies several eV lower, so it's the distances between the lines here, the substrate's included, that compare with one. A shift is this line less the other, so that a positive one is a higher binding energy. Its initial-state part is the change in the depth of the shell's Kohn–Sham level without a hole, and its final-state part is the rest, which is negative where the hole is better screened. Satellites, multiplets and vibrations are left out.", "method": "Plane-wave PAW DFT in VASP 6.6.1, in r²SCAN, HSE06 and PBEsol, all on that one structure, with a cutoff of 450 eV, real-space projectors, Gaussian smearing of 0.05 eV, a shifted 2×2 mesh, and the Coulomb kernel cut off across the vacuum. The PAW files are Ga_d, As_GW, Hf_sv_GW, C, N_GW and H. Each energy is the difference of two self-consistent total energies, with and without the hole (ΔSCF). The hole is spherical and has no spin, and the rest of the core is frozen. The runs have no spin. The electron leaves the slab. Our own classical correction turns the thin slab, with a hole in every cell, into a thick solid with one hole. It treats the hole as a charge in a layered dielectric (after Komsa and Pasquarello, Phys. Rev. Lett. 110, 095505, 2013), whose permittivity is the slab's own answer to a field in r²SCAN. With a hole the bands' fillings are held, with few or no empty bands, so VASP's warnings of too few bands and of their order are expected. The energy is minimised until a step gains under 3 meV, or for at most 16 steps (twice, if those still gain over 30), in PBEsol from the ground state's orbitals, and then in each other functional from the last one's. That aims at the state which grows out of the ground state, though where the hole pulls an empty level down, electrons can drift into it. HSE06 took one point of that mesh, plus r²SCAN's change from there to the whole mesh. Charges are Bader's, from critic2, and count the hole's own. They're only a rough guide to a shift, since a hole makes its atom's basin swell, and the border between two atoms of one element moves easily. So a species' gain of Bader electrons overstates what the hole draws from the slab, most of all where its atom is bonded to the surface. A bond here is a distance within about 0.4 Å of the sum of two covalent radii.", "scale": "The calculation gives only differences, so each functional is made to match one measured line of each element, which no shift depends on: Hf 4f7/2 at 14.2 eV from the Fermi level in hafnium (as given by the X-Ray Data Booklet), with HSE06 made to match r²SCAN on HfCl4 gas instead; N 1s at 405.52 eV in NH3 gas (as given by Jana and Herbert, 2023); C 1s at 290.84 eV in CH4 gas (as given by Wang and Chong, 2025); Ga 2p3/2 at 1116.4 eV from the Fermi level in gallium (as given by the X-Ray Data Booklet), with HSE06 made to match r²SCAN on GaMe3 gas instead; As 3d5/2 at 41.7 eV from the Fermi level in arsenic (as given by the X-Ray Data Booklet), with HSE06 made to match r²SCAN on AsH3 gas instead. ", "known_errors": "Our lab check was on bare and ended faces of Si, Ge, diamond and SiC, small organic molecules on Si and Ge, and bare III–V faces. r²SCAN missed 31 measured shifts between two lines of one element in one sample by 0.12 eV on average, or 25% of their mean size (HSE06 by 0.12 eV and PBEsol by 0.14 eV), and by 0.6 at most, and had the right sign in 24 of the 25 of 0.2 eV or more. It missed 6 distances between lines of unlike elements by 0.17 eV on average, or 0.06% (HSE06 by 0.16 eV and PBEsol by 0.24 eV), and by 0.3 at most. In a change of those from one species or surface to another it missed by 0.23 eV, or 25% of the changes' mean size. That met our own marks. It had no case like this one, with such a species on this sort of substrate, so these values' errors may be larger. A transition metal's own line in a compound is less sure: r²SCAN missed 6 measured shifts of Ti, Cr, Fe and Co between gases by 0.45 eV on average, or 18% (HSE06 by 0.30 eV). The scale of Hf, Ga and As is set in a metallic crystal, and carries over to other materials less well. On such scales r²SCAN's binding energies of gases were off from measurements by -0.1 to +0.1 eV for Sn, -1.2 to -0.3 eV for Ti, -1.1 to -0.3 eV for Cr, +0.3 to +0.4 eV for Fe and +0.2 to +0.9 eV for Co (at most 0.3%), and no other element was tested. A distance between such a line and another element's has that error too, and shifts between like compounds should be surer. On the molecules by which we chose the PAW files, r²SCAN's shifts differed on average from those of all-electron PySCF, whose whole core relaxes, by 0.04 eV for Hf (2%; 3 molecules; 0.25 eV in the final-state part alone), 0.04 eV for N (1%; 8 molecules; 0.02 eV in the final-state part alone), 0.05 eV for C (1%; 10 molecules; 0.03 eV in the final-state part alone), 0.04 eV for Ga (2%; 4 molecules; 0.29 eV in the final-state part alone) and 0.07 eV for As (3%; 3 molecules; 0.03 eV in the final-state part alone). In tests on a few insulators and semiconductors, a line moved by 0.03 eV on average and 0.16 at most with the holes twice as far apart, at the same coverage (21 holes, in PBEsol); by 0.03 eV on average and 0.10 at most with a thicker slab (9 holes, in PBEsol); by 0.01 eV on average and 0.08 at most with a finer k-mesh (15 holes, in PBEsol); by 0.03 eV on average and 0.13 at most with a cutoff of 600 eV and exact projectors (9 holes, in r²SCAN). Between our thin slabs of one compound, the distance of the substrate's own lines from each other varies by up to about 0.4 eV (0.7 in SrTiO₃). No shift of a surface species from a free molecule was checked against measurements, and such a one also has the error of the face's vacuum level. The lines are for this coverage, and include the field of the species in the other cells. In three PBEsol tests outside metals, a quarter of the coverage moved a line by 0.14 to 0.37 eV, or 14 to 27% of the species' change to the vacuum level. A line also depends on its structure: bonds 0.02 Å shorter moved one molecule's Hf 4f by 0.22 eV.", "substrate": {"about": "Its own lines are of a hole on one atom near the clean slab's middle, which is only 4 Å under its outermost atoms, moved by their initial-state shifts to the mean of that element's atoms there.", "binding_energy_eV": {"Ga 2p3/2": {"r²SCAN": 1121.82, "HSE06": 1121.84, "PBEsol": 1121.66}, "As 3d5/2": {"r²SCAN": 45.7, "HSE06": 45.74, "PBEsol": 45.76}}, "electronic_permittivity_in_the_slab's_middle_in_r²SCAN": 12.0, "change_of_the_vacuum_level_from_the_clean_face's_in_r²SCAN_eV": -1.21}, "lines": [{"line": "Hf 4f7/2", "atom": "Hf1", "which_is": "Hf in C6H18HfN3, bonded to 3 N, and to 2 As of the surface", "atoms_like_it_with_itself": 1, "bond_lengths_ang": {"N": [1.99, 2.0, 2.22], "surface As": [2.69, 3.25]}, "height_over_the_clean_face's_outermost_heavy_atom_ang": 1.7, "doubt": "Its energy was slow to settle, probably as electrons drifted into a level that the hole pulls down. So every functional's value may include some or all of that transfer, and a measured line may be split, or lie higher. ", "binding_energy_eV": {"r²SCAN": 20.87, "HSE06": 20.86, "PBEsol": 20.51}, "shifts": [{"from": "free Hf(NMe2)4's Hf bonded to 4 N", "eV": {"r²SCAN": 0.67, "HSE06": 0.67, "PBEsol": 0.59}, "initial-state_part_in_r²SCAN_eV": 2.45, "final-state_part_in_r²SCAN_eV": -1.78}], "in_r²SCAN": {"bader_charge_without_and_with_the_hole_e": [2.18, 2.01], "species'_gain_of_bader_electrons_with_the_hole": 0.53, "correction_for_the_hole's_images_already_included_eV": 2.52}}, {"line": "N 1s", "atom": "N2", "which_is": "N in C2H6N, bonded to 2 C, and to Ga of the surface", "atoms_like_it_with_itself": 1, "bond_lengths_ang": {"C": [1.44, 1.44], "surface Ga": [1.87]}, "height_over_the_clean_face's_outermost_heavy_atom_ang": 1.4, "binding_energy_eV": {"r²SCAN": 402.17, "HSE06": 402.13, "PBEsol": 402.34}, "shifts": [{"from": "free Hf(NMe2)4's N bonded to 2 C and Hf", "eV": {"r²SCAN": -0.79, "HSE06": -0.88, "PBEsol": -0.79}, "initial-state_part_in_r²SCAN_eV": 0.83, "final-state_part_in_r²SCAN_eV": -1.62}], "in_r²SCAN": {"bader_charge_without_and_with_the_hole_e": [-1.27, -1.19], "species'_gain_of_bader_electrons_with_the_hole": 0.29, "correction_for_the_hole's_images_already_included_eV": 2.47}}, {"line": "C 1s", "atom": "C3", "which_is": "C in C6H18HfN3, bonded to 3 H and N", "atoms_like_it_with_itself": 6, "bond_lengths_ang": {"H": [1.1, 1.1, 1.1], "N": [1.45]}, "height_over_the_clean_face's_outermost_heavy_atom_ang": 2.0, "binding_energy_eV": {"r²SCAN": 290.65, "HSE06": 290.64, "PBEsol": 290.55}, "shifts": [{"from": "free Hf(NMe2)4's C bonded to 3 H and N (the mean of 8 such atoms, at 290.92 eV in r²SCAN, which lie from 290.85 to 290.98)", "eV": {"r²SCAN": -0.26, "HSE06": -0.3, "PBEsol": -0.34}, "initial-state_part_in_r²SCAN_eV": 1.45, "final-state_part_in_r²SCAN_eV": -1.71}], "in_r²SCAN": {"bader_charge_without_and_with_the_hole_e": [0.28, -0.79], "species'_gain_of_bader_electrons_with_the_hole": 0.17, "range_of_the_like_atoms'_initial-state_shifts_from_this_one_eV": [-0.15, 0.24], "correction_for_the_hole's_images_already_included_eV": 2.57}}, {"line": "N 1s", "atom": "N4", "which_is": "N in C6H18HfN3, bonded to 2 C and Hf, and to Ga of the surface", "atoms_like_it_with_itself": 1, "bond_lengths_ang": {"C": [1.48, 1.49], "Hf": [2.22], "surface Ga": [2.14]}, "height_over_the_clean_face's_outermost_heavy_atom_ang": 1.6, "binding_energy_eV": {"r²SCAN": 403.88, "HSE06": 403.92, "PBEsol": 403.96}, "shifts": [{"from": "free Hf(NMe2)4's N bonded to 2 C and Hf", "eV": {"r²SCAN": 0.92, "HSE06": 0.92, "PBEsol": 0.83}, "initial-state_part_in_r²SCAN_eV": 2.66, "final-state_part_in_r²SCAN_eV": -1.74}], "in_r²SCAN": {"bader_charge_without_and_with_the_hole_e": [-1.26, -1.21], "species'_gain_of_bader_electrons_with_the_hole": 0.3, "correction_for_the_hole's_images_already_included_eV": 2.5}}, {"line": "N 1s", "atom": "N5", "which_is": "N in C6H18HfN3, bonded to 2 C and Hf", "atoms_like_it_with_itself": 2, "bond_lengths_ang": {"C": [1.45, 1.45], "Hf": [1.99]}, "height_over_the_clean_face's_outermost_heavy_atom_ang": 2.7, "binding_energy_eV": {"r²SCAN": 403.2, "HSE06": 403.2, "PBEsol": 403.34}, "shifts": [{"from": "free Hf(NMe2)4's N bonded to 2 C and Hf", "eV": {"r²SCAN": 0.24, "HSE06": 0.2, "PBEsol": 0.21}, "initial-state_part_in_r²SCAN_eV": 1.8, "final-state_part_in_r²SCAN_eV": -1.56}], "in_r²SCAN": {"bader_charge_without_and_with_the_hole_e": [-1.27, -1.2], "species'_gain_of_bader_electrons_with_the_hole": 0.26, "correction_for_the_hole's_images_already_included_eV": 2.63}}, {"line": "C 1s", "atom": "C6", "which_is": "C in C2H6N, bonded to 3 H and N", "atoms_like_it_with_itself": 2, "bond_lengths_ang": {"H": [1.09, 1.1, 1.11], "N": [1.44]}, "height_over_the_clean_face's_outermost_heavy_atom_ang": 2.4, "binding_energy_eV": {"r²SCAN": 290.04, "HSE06": 290.0, "PBEsol": 290.01}, "shifts": [{"from": "free Hf(NMe2)4's C bonded to 3 H and N (the mean of 8 such atoms, at 290.92 eV in r²SCAN, which lie from 290.85 to 290.98)", "eV": {"r²SCAN": -0.88, "HSE06": -0.94, "PBEsol": -0.88}, "initial-state_part_in_r²SCAN_eV": 0.56, "final-state_part_in_r²SCAN_eV": -1.44}], "in_r²SCAN": {"bader_charge_without_and_with_the_hole_e": [0.39, -0.74], "species'_gain_of_bader_electrons_with_the_hole": 0.18, "correction_for_the_hole's_images_already_included_eV": 2.6}}, {"line": "Ga 2p3/2", "atom": "Ga7", "which_is": "surface Ga bonded to 3 As, and to N of the species", "atoms_like_it_with_itself": 2, "bond_lengths_ang": {"As": [2.46, 2.48, 2.57], "species N": [1.87]}, "height_over_the_clean_face's_outermost_heavy_atom_ang": -0.1, "binding_energy_eV": {"r²SCAN": 1121.59, "HSE06": 1121.62, "PBEsol": 1121.44}, "shifts": [{"from": "the substrate's own line", "eV": {"r²SCAN": -0.22, "HSE06": -0.22, "PBEsol": -0.21}, "initial-state_part_in_r²SCAN_eV": -0.55, "final-state_part_in_r²SCAN_eV": 0.33}], "in_r²SCAN": {"bader_charge_without_and_with_the_hole_e": [1.01, 1.02], "range_of_the_like_atoms'_initial-state_shifts_from_this_one_eV": [0.0, 0.31], "correction_for_the_hole's_images_already_included_eV": 2.3}}, {"line": "As 3d5/2", "atom": "As8", "which_is": "surface As bonded to 3 Ga, and to Hf of the species", "atoms_like_it_with_itself": 2, "bond_lengths_ang": {"Ga": [2.4, 2.46, 2.57], "species Hf": [2.69]}, "height_over_the_clean_face's_outermost_heavy_atom_ang": -0.3, "binding_energy_eV": {"r²SCAN": 45.65, "HSE06": 45.73, "PBEsol": 45.72}, "shifts": [{"from": "the substrate's own line", "eV": {"r²SCAN": -0.04, "HSE06": -0.01, "PBEsol": -0.04}, "initial-state_part_in_r²SCAN_eV": -0.2, "final-state_part_in_r²SCAN_eV": 0.16}], "in_r²SCAN": {"bader_charge_without_and_with_the_hole_e": [-0.92, -0.89], "range_of_the_like_atoms'_initial-state_shifts_from_this_one_eV": [0.0, 0.1], "correction_for_the_hole's_images_already_included_eV": 2.3}}], "agreement_of_the_functionals": {"shifts_whose_sign_they_agree_on": 7, "shifts_whose_sign_they_disagree_on": 0, "other_shifts_within_0.1_eV_of_zero_in_one_or_more": 1, "their_mean_span": "0.06 eV, or 12% of the shifts' mean size"}, "clean_face's_top_atoms'_binding_energies_in_r²SCAN_eV": ["As bonded to 3 Ga, 0.0 Å deep: 45.49", "Ga bonded to 3 As, 0.7 Å deep: 1122.11"], "structure": {"about": "In Å, with z along the outward normal. The atoms with lines are numbered, and the rest of the species and the slab's nearest atoms follow.", "cell_ang": [[11.98, 0.0, 0.0], [0.0, 11.295, 0.0], [0.0, 0.0, 24.0]], "atoms": ["Hf1 0.00 0.00 0.00", "N2 3.46 -3.64 -0.26", "C3 2.59 1.28 0.33", "N4 -0.84 2.05 -0.12", "N5 1.65 0.42 1.03", "C6 4.55 -3.63 0.68", "Ga7 3.58 -2.61 -1.82", "As8 1.40 -1.24 -1.93", "C 2.19 -3.81 0.39", "H 1.39 -3.92 -0.34", "H 2.18 -4.72 1.00", "H 1.93 -2.96 1.06", "H 4.46 -2.83 1.45", "H 5.51 -3.50 0.17", "H 4.60 -4.59 1.22", "C -2.28 1.88 0.17", "C -0.30 2.95 0.93", "H -2.74 2.84 0.39", "H -2.80 1.42 -0.67", "H -2.44 1.23 1.05", "H -0.80 3.93 0.88", "H 0.77 3.11 0.79", "H -0.47 2.53 1.93", "C -1.09 -2.63 1.24", "N -0.84 -1.21 1.36", "C -1.33 -0.67 2.61", "H -0.67 -3.02 0.31", "H -2.17 -2.85 1.23", "H -0.63 -3.18 2.07", "H -1.06 0.39 2.71", "H -2.42 -0.74 2.69", "H -0.89 -1.20 3.47", "C 2.21 -0.09 2.27", "H 1.50 -0.76 2.75", "H 3.13 -0.65 2.08", "H 2.45 0.73 2.96", "H 3.52 0.74 0.07", "H 2.16 1.64 -0.61", "H 2.86 2.16 0.92", "Ga -0.63 3.15 -1.94", "Ga -0.61 -2.40 -2.54", "Ga 1.38 0.19 -3.94", "As 5.46 -1.02 -1.65", "As 3.40 -4.03 -3.84", "As -2.59 4.63 -1.71", "Ga 3.41 3.41 -2.35", "As -2.47 -1.13 -1.79", "As 1.39 4.54 -1.68", "Ga -4.59 3.43 -2.36", "Ga 7.40 -2.25 -2.32", "Ga -2.55 0.17 -3.91", "As 3.43 1.55 -3.89"]}, "run_times": ["the ground state of a slab in VASP, in PBEsol and then r²SCAN, with its answer to a field (97 atoms): 1,094 s on 16 vCPUs (Intel Xeon).", "the ground state of a slab in VASP, in PBEsol and then r²SCAN and then HSE06 (97 atoms): 1,378 s on 16 vCPUs (AMD EPYC).", "a core hole of a slab in VASP, in PBEsol and then r²SCAN, 8 runs (97 atoms): 440 to 888 s each on 16 vCPUs (AMD EPYC, Intel Xeon).", "a core hole of a slab in VASP, in PBEsol and then r²SCAN and then HSE06, 8 runs (97 atoms): 984 to 2,290 s each on 16 vCPUs (AMD EPYC, Intel Xeon)."]}